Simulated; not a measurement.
{"formula": "InP", "space_group": "F-43m", "property": "point defect", "of": {"defect": "Ga on In's site"}, "method": {"name": "r²SCAN+rVV10 supercell at one k-point, searched from several starting structures in PBEsol, corrected for its size, and set against HSE06's band edges, with the energies of the states that are stable or nearly so from a larger supercell of 128 atoms", "program": "VASP 6.6.1, with our DFT code for the band edges and the permittivity, and pydefect 0.10.1 for the correction", "known_error": "This sort of defect wasn't checked systematically, but donors' levels deeper than 0.1 eV were 0.4 eV from measured ones on average, and anion vacancies' 0.6 eV; formation energies were 0.5 eV off for Schottky and Frenkel pairs, nearly all in halides, and a like calculation of neutral oxygen vacancies was 0.8 eV off; those tests had no larger supercell."}, "notes": ["Charges from +2 to −2 were calculated, in a supercell of 54 atoms whose images lie 12.5 Å apart. There, at one mean-value k-point, away from Γ, VASP relaxed 17 defect structures with PBEsol, and then, with r²SCAN+rVV10, the best at each charge that the defect held. A relaxation stops, often at its first step in the second functional, once it is predicted to gain under 4 meV more in the first or 8 meV in the second, and that gain is counted. One that runs out of steps may have up to 50 meV left. The size correction (after Kumagai and Oba) uses a static permittivity of 12.5.", "An electron that might trap itself beside it wasn't sought. Only the nearest neighbours are listed, so longer bonds may be left out."], "caution": "Some of these results are doubtful; see the notes after them.", "structure": {"cell": {"a": 5.886}, "sites": [["In", "4a", 0, 0, 0], ["P", "4c", 0.25, 0.25, 0.25]], "relaxed_in": "r²SCAN+rVV10", "starting_structure": "a measured one from the Crystallography Open Database"}, "values": {"host_band_gap_eV": 1.42, "stable_charges": [0], "transition_levels": [], "formation_energy_with_fermi_level_at_valence_band_top_eV": {"0": 0.18}, "formation_energy_with_fermi_level_in_mid_gap_eV": 0.18, "growth_for_these_energies": {"favours_the_defect": "most", "chemical_potentials_from_elements_at_0_K_eV": {"Ga": -0.32, "In": 0.0}, "in_equilibrium_with": ["solid GaP from the Materials Project"]}}, "ground_state": {"method": "r²SCAN+rVV10", "program": "our DFT code", "energy_above_hull_meV_per_atom": 0, "magnetic_order": "none"}, "notes_on_the_results": {"notes": ["Aligned by the mean electrostatic potential, HSE06's valence-band top lies 0.23 eV below r²SCAN+rVV10's, and its conduction-band bottom 0.12 eV above r²SCAN+rVV10's, whose gap is 1.06 eV with the supercell's settings. Unless it is said below, a deep level stays put while those edges move, so its depth changes by that edge's shift.", "With r²SCAN+rVV10, VASP also relaxed the states that are stable or nearly so in a larger supercell, of 128 atoms whose images lie 16.6 Å apart, and corrected them likewise. That changed their energies by −0.03 eV at 0. The results include those changes, while the structures and any other state's energy are the first cell's. Counting from the valence-band top, the first cell alone gave no level in the gap.", "The defect is neutral at every Fermi level, with no level in the gap.", "At a charge of 0, it has 4 P at 2.40 Å, where In had 4 P at 2.55 Å.", "With the Fermi level at the valence-band top, the formation energy is 1.83 eV at a charge of +2, 2.67 eV at −1 and 5.37 eV at −2. By these runs those charges are never stable, and in a larger cell the defect may not keep them.", "The functionals r²SCAN+rVV10, HSE06 and DD-RSH-CAM agree that this defect stays neutral, with no donor or acceptor level. These results aren't independent: each hybrid starts from r²SCAN+rVV10's structures and spins and tries no other charge, and r²SCAN+rVV10 takes HSE06's band edges.", "Across a series of dopants on In's site in this crystal, r²SCAN+rVV10, HSE06 and DD-RSH-CAM mostly agree on the trend of the levels that all three give as values. Among 12 dopants, 31 pairs of those levels have the same charges and lie at least 5% of the gap apart in some functional, and all three put 28 of these pairs in the same order. That leaves out any level that one of them doesn't settle, on which they may agree less. On whether a dopant can turn positive, negative, both or neither anywhere in the gap, they agree for 19 of the 21 whose stable charges all three give.", "The remaining notes are on the crystal's structure and ground state.", "At its size, the gap in r²SCAN+rVV10 is typically 20 to 40% too narrow, by our tests, and can be under half the real one."]}, "run_times": {"this_property": ["Our DFT code, r²SCAN single point, 2 runs (2 atoms): 2 s (6×6×6 k-mesh) and 3 s (9×9×9 k-mesh) on 4 vCPUs (Intel Xeon).", "Our DFT code, r²SCAN single point with band energies, 3 runs (2 atoms): from 4 s (7×7×7 k-mesh, bands at 4 k-points) to 7 s (6×6×6 k-mesh, bands at 45 k-points) on 4 vCPUs, summing to 17 s.", "Our DFT code, HSE06 single point with band energies (2 atoms, 7×7×7 k-mesh, bands at 2 k-points): 11 s on 16 vCPUs (AMD EPYC).", "Our DFT code, r²SCAN DFPT Γ-point phonons, permittivity and Born charges with their ground state (2 atoms, 432 k-points, 2,000-point k-mesh for the density and further k-points of its own for the field's response): 14 s on 4 vCPUs (AMD EPYC).", "pydefect, finite-size charge corrections, 16 runs: 2 to 3 s each on 4 vCPUs (Intel Xeon), summing to 33 s.", "Its runs, timed or not, include those on the perfect crystal, and any on an element, but not those behind its hull of competing phases."]}}